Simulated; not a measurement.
{"formula": "BaCaPtO3", "space_group": "C2/m", "property": "electronic permittivity and Born charges", "method": {"name": "HSE06 perturbation theory, with the ions held, on the structure from r²SCAN", "program": "dft", "known_error": "In our tests of HSE06 on 19 crystals without moments, the electronic permittivity was typically 2% from the measured one, and at worst 35% too low."}, "notes": ["The indices and the reflectance, at normal incidence, hold well below the gap and above the vibrations, and the polarisability is by Clausius and Mossotti's relation. A single permittivity is a mean over directions, and the single index and the reflectance follow from the mean electronic permittivity. The principal indices are listed lowest first, and the birefringence is their spread.", "Tensors have x along a and y in the plane of a and b, and a Born tensor is that of the atom at its site's listed position, with a row for each direction of the field. An element's sites are numbered in the structure's order.", "The structure's stability wasn't tested in HSE06.", "The values leave out spin–orbit coupling.", "The remaining notes are on the crystal's structure and ground state.", "In our tests on compounds of Rh, Ir, Pd, Pt or Au with oxygen or a halogen, the gap in r²SCAN was typically 30 to 50% narrower than HSE06's, which may itself be too wide."], "caution": "Some of these results are doubtful; see the notes after them.", "structure": {"cell": {"a": 13.227, "b": 3.959, "c": 7.354, "beta": 105.84}, "sites": [["Ba", "4i", 0.1439, 0, 0.076], ["Ca", "4i", 0.1497, 0, 0.5693], ["Pt", "4i", 0.4977, 0, 0.7336], ["O", "4i", -0.0006, 0, 0.3041], ["O", "4i", 0.335, 0, 0.6466], ["O", "4i", 0.3418, 0, 0.1931]], "relaxed_in": "r²SCAN", "starting_structure": "a calculated one from the Alexandria database"}, "values": {"electronic_permittivity": 5.03, "refractive_index": 2.24, "principal_refractive_indices": [2.155, 2.219, 2.349], "birefringence": 0.194, "reflectance_below_the_gap": 0.147, "electronic_polarisability_Å3_per_formula_unit": 12.7, "electronic_permittivity_tensor": [[4.91, 0, 0.07], [0, 5.52, 0], [0.07, 0, 4.66]], "born_charges_e": [{"site": "Ba", "mean": 2.84, "tensor": [[3.04, 0, 0.03], [0, 2.66, 0], [0.03, 0, 2.82]]}, {"site": "Ca", "mean": 2.64, "tensor": [[2.82, 0, 0.08], [0, 2.4, 0], [0.1, 0, 2.7]]}, {"site": "Pt", "mean": 1.19, "tensor": [[1.83, 0, 0.87], [0, 2.62, 0], [0.85, 0, -0.87]]}, {"site": "O1", "mean": -2.19, "tensor": [[-1.21, 0, -0.03], [0, -4.25, 0], [-0.02, 0, -1.11]]}, {"site": "O2", "mean": -2.23, "tensor": [[-3.11, 0, -0.43], [0, -1.76, 0], [-0.52, 0, -1.81]]}, {"site": "O3", "mean": -2.26, "tensor": [[-3.36, 0, -0.51], [0, -1.68, 0], [-0.44, 0, -1.73]]}]}, "ground_state": {"method": "r²SCAN", "program": "dft", "energy_above_hull_meV_per_atom": 59, "magnetic_order": "none"}, "notes_on_the_results": {"notes": ["Those differ slightly, which adds to the error of any difference between the runs, and can by itself fail a check.", "The field's k-mesh was a little too coarse. So HSE06's response is corrected by two thirds of the change that r²SCAN shows from that mesh to a converged one, since HSE06's electronic permittivity changed by about that share in our tests. Uncorrected, the mean electronic permittivity is 4.94.", "Where the gap without exact exchange is narrow or closed, as it is here, HSE06's electronic permittivity can be far off."]}, "run_times": {"this_property": ["HSE06 single point (12 atoms, 60 k-points): 12 s on 16 vCPUs (AMD EPYC).", "HSE06 DFPT permittivity and Born charges with their ground state (12 atoms, 60 k-points): 6.2 min on 32 vCPUs (AMD EPYC).", "r²SCAN DFPT permittivity and Born charges with their ground state (12 atoms, 60 k-points): 45 s on 16 vCPUs (AMD EPYC).", "r²SCAN DFPT permittivity and Born charges with their ground state (12 atoms, 128 k-points, further k-points of its own for the field's response): 2.1 min on 16 vCPUs (Intel Xeon).", "Together these used 4.1 vCPU-hours."]}}